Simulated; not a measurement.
{"formula": "KLiFe2P2", "space_group": "P4mm", "property": "magnetocrystalline anisotropy and orbital moments", "method": {"name": "r²SCAN with spin–orbit coupling, in the projected form, by second variation, summed by tetrahedra, without the spins' canting", "program": "dft", "known_error": "On 20 ferromagnetic metals in our tests, given their measured structures and orders, it had the measured easy direction for 16 and the anisotropy constant within a factor of two for 10, but another order can reverse its sign. r²SCAN has no unique form for spins that can tilt. On 60 random magnets with small cells, in the DFT code but with smearing, older PAW data and coarser k-meshes, the spin–orbit part in its multicollinear form, which we trust less, differed from the projected form's by a median of 21%, and had the other sign for 6."}, "notes": ["In the calculated order, spins are opposed in half of the Fe–Fe pairs at 2.72 Å and in all at 3.85 Å. The real crystal's pattern can be another.", "The anisotropy is for 0 K, and includes the dipolar energy. We haven't tested the orbital moments against measurements.", "The remaining notes are on the crystal's structure and ground state.", "In square sheets of Fe in tetrahedra, r²SCAN gives moments that are too large, and often a gap. Real crystals with such sheets are mostly metals, with smaller moments or, as in FeSe and LiFeAs, no magnetic order.", "r²SCAN can give a metal moments that are too large, or that the real one lacks, and can choose the wrong order."], "caution": "The crystal's structure or ground state is in some doubt; see the notes after the results.", "values": {"anisotropy_constant_MJ_per_m3": 0.091, "anisotropy_energy_meV_per_magnetic_atom": 0.032, "easy_axis": "c", "hard_axis": "[1 −1 0]", "direction_is_clear_of_the_k_point_error": true, "orbital_moments_μB": {"spins along c": {"Fe": 0.046}, "spins along [110]": {"Fe": 0.054}}}, "structure": {"cell": {"a": 3.849, "c": 7.702}, "sites": [["K", "1a", 0, 0, 0], ["Li", "1b", 0.5, 0.5, 0.3723], ["Fe", "2c", 0.5, 0, 0.6106], ["P", "1a", 0, 0, 0.4356], ["P", "1b", 0.5, 0.5, 0.7739]], "relaxed_in": "r²SCAN", "starting_structure": "a calculated one from the Open Quantum Materials Database"}, "ground_state": {"method": "r²SCAN", "program": "dft", "energy_above_hull_meV_per_atom": null, "magnetic_order": "antiferromagnetic"}, "notes_on_the_results": {"notes": ["Spin–orbit coupling is added to the collinear state by second variation. In r²SCAN the spin moments within atomic spheres are Fe ±2.58 μB.", "The easiest direction is c. Spins along [110] cost 0.0324 meV per magnetic atom more, and along [1 −1 0], the hardest, 0.0348. The barrier between the first two is K = 0.091 MJ/m³, to within about 0.003 from the k-points and how they are summed. The order has less symmetry than the crystal, and these directions are for one of its domains.", "In meV per magnetic atom, the energy along [110] less that along c is made of −0.022 from spin–orbit coupling in second variation with smearing, −0.001 from removing the smearing and +0.055 from the dipolar fields between the atoms (without a sample's shape). Half the change in each element's spin–orbit energy is K +0.001, Li +0.000, Fe −0.025, P +0.005. That splits what two elements cause together equally between them, and would add up to the first part if second order were exact.", "Orbital moments are means over a site's atoms, projected on orthogonalised (Löwdin) atomic orbitals, in second variation, and positive where parallel to the atom's spin.", "The dipolar part is summed over the spin density of the run without spin–orbit coupling. It leaves out each atom's field on itself, taking an atom to be all the points that lie nearest to it. With touching spheres as the atoms, it would be +0.054 meV per magnetic atom, in place of +0.055.", "In its projected form, r²SCAN sees the spin density only along the direction that is being tested, so a tilt of the spins away from that direction has no exchange field. Symmetry lets the spins cant when they lie along some of these directions. The projected form leaves out the energy of that canting, which can exceed the whole anisotropy, and reverse its sign.", "The finest k-mesh has 1,944 points. The directions' energies are summed on it by tetrahedra, which have no smearing but converge more slowly with the k-mesh. The density, the spin and orbital moments and the elements' shares have a Gaussian smearing of 0.1 eV. The PAW data and the cutoff, of 561 eV, are the defaults of the DFT code.", "The remaining notes are on the crystal's structure and ground state.", "In its magnetic order, a distortion strains the crystal by up to 1.6%, which is averaged out in the structure that is given.", "The energy above the hull isn't given."]}, "run_times": {"this_property": ["r²SCAN single point (12 atoms, 243 k-points, spin-polarised): 39 s on 4 vCPUs (Intel Xeon).", "NumPy and SciPy, dipolar sum over the spin density: 7 s on 4 vCPUs (Intel Xeon).", "r²SCAN single point with force-theorem magnetic anisotropy, continued from the converged state (12 atoms, 243 k-points, 1,944-point k-mesh for the non-self-consistent bands, spin-polarised): 9.4 min on 4 vCPUs (Intel Xeon).", "Together these used 41 vCPU-minutes."]}}